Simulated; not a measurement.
{"formula": "K2SrPbCl6", "space_group": "P2_1/c", "property": "electric field gradients and quadrupole couplings", "method": {"name": "r²SCAN+rVV10", "program": "dft", "known_error": "In our tests on 74 crystals, 83 quadrupole couplings of various elements lay typically 10% from the measured ones, and within 25% four times in five, though small ones can be far off."}, "notes": ["The gradients are for atoms at rest. Vzz is the tensor's principal value of largest size. A coupling is the size of eQVzz/h, for the isotope's tabulated quadrupole moment Q (Stone, IAEA, INDC(NDS)-0833, 2021). A site's number counts its element's sites in the structure's order.", "Spin–orbit coupling is left out, which can move the gradients at and beside Pb. In our tests it moved some heavy elements' by next to nothing, and Bi's in Bi₂Se₃ by over half.", "We haven't compared a gradient at Pb with measurement, so the known error doesn't cover it.", "The remaining notes are on the crystal's structure and ground state.", "Without spin–orbit coupling, the gap in r²SCAN+rVV10 of a halide of Tl or Pb is typically about 10% too narrow.", "With spin–orbit coupling a gap in r²SCAN+rVV10 is usually too narrow, so it needn't be nearer the real one than the gap without."], "caution": "Some of these results are doubtful; see the notes after them.", "structure": {"cell": {"a": 7.3, "b": 7.916, "c": 12.841, "beta": 124.05}, "sites": [["K", "4e", 0.2841, 0.0861, 0.7513], ["Sr", "2a", 0, 0, 0], ["Pb", "2d", 0.5, 0, 0.5], ["Cl", "4e", 0.1133, 0.0534, 0.2504], ["Cl", "4e", 0.2506, 0.6927, 0.0694], ["Cl", "4e", 0.3852, 0.1904, 0.0676]], "relaxed_in": "r²SCAN+rVV10", "starting_structure": "a calculated one from the Alexandria database"}, "values": {"sites": {"K": {"Vzz_1e21_V_per_m2": -1.12, "asymmetry": 0.83, "isotope": "39K", "quadrupole_coupling_size_MHz": 1.63, "highest_NQR_line_MHz": 0.901}, "Sr": {"Vzz_1e21_V_per_m2": -0.77, "asymmetry": 0.69, "isotope": "87Sr", "quadrupole_coupling_size_MHz": 5.67, "highest_NQR_line_MHz": 0.908}, "Pb": {"Vzz_1e21_V_per_m2": -2.85, "asymmetry": 0.87}, "Cl1": {"Vzz_1e21_V_per_m2": 4.68, "asymmetry": 0.33, "Vzz_axis": "towards a neighbouring Pb", "isotope": "35Cl", "quadrupole_coupling_size_MHz": 9.24, "highest_NQR_line_MHz": 4.7}, "Cl2": {"Vzz_1e21_V_per_m2": 4.72, "asymmetry": 0.15, "Vzz_axis": "towards a neighbouring Pb", "isotope": "35Cl", "quadrupole_coupling_size_MHz": 9.31, "highest_NQR_line_MHz": 4.67}, "Cl3": {"Vzz_1e21_V_per_m2": 4.99, "asymmetry": 0.19, "Vzz_axis": "towards a neighbouring Pb", "isotope": "35Cl", "quadrupole_coupling_size_MHz": 9.85, "highest_NQR_line_MHz": 4.95}}}, "ground_state": {"method": "r²SCAN+rVV10", "program": "dft", "energy_above_hull_meV_per_atom": 40, "magnetic_order": "none"}, "notes_on_the_results": {"notes": ["By Löwdin's projections, Cl1's p orbital along the axis of Vzz holds 1.78 electrons, and the two across it 1.90 each on average; Cl2's p orbital along the axis of Vzz holds 1.78 electrons, and the two across it 1.90 each on average; Cl3's p orbital along the axis of Vzz holds 1.78 electrons, and the two across it 1.91 each on average. These counts move charge from anions to cations, so they compare only between sites with like neighbours, and to about 0.03 electron. In our tests an imbalance of under 0.2 electron followed the gradient poorly.", "Where the asymmetry is near 1, Vzz's sign and axis say little."]}, "run_times": {"this_property": ["r²SCAN+rVV10 single point with electric field gradients (20 atoms, 72 k-points): 14 s on 16 vCPUs (Intel Xeon).", "r²SCAN+rVV10 single point (20 atoms, 72 k-points): 27 s on 16 vCPUs (Intel Xeon).", "Together these used 11 vCPU-minutes."]}}